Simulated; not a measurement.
{"step": "CHCHCHCHCHCCHCH* → CHCHCCHCH* + CHCHCH*", "face": "η₂-CuAl(001)", "about": "Part of a network of reactions for the thermal atomic layer deposition of CuAl on itself. The slab was cut from the crystal at rev-vdW-DF2's lattice (a = 12.064, b = 4.085, c = 6.914 Å), and is 11.3 Å thick, with its lowest 70% of atoms held and Al and Cu outermost. That cell is monoclinic, with β = 124.9°. In rev-vdW-DF2 it had the lowest surface energy of 43 endings of 6 low-index faces that aren't polar, each in its smallest cell, at chemical potentials midway between those of the film's equilibria with its two neighbouring solids. In rev-vdW-DF2's tests of this slab with Cl, CO and an adatom, a finer k-mesh than the energies' moved an energy of adsorption by up to 0.02 eV (1.6%), a wider cell (where the site was the same) by 0.01 eV (1.1%), and more held layers by 0.05 eV (3.6%), where the percentages are of those energies' mean size. The film is taken to be this form of the crystal, though it may grow in another, or be amorphous.", "method": "Plane-wave PAW DFT in our DFT code. rev-vdW-DF2 made the structures and vibrations, from starts that learned potentials proposed, and r²SCAN+rVV10, optB88-vdW and RPBE are single points on those structures. optB88-vdW is close kin to rev-vdW-DF2, so their agreement shows little, and RPBE has no dispersion, so it binds large fragments too weakly. A star marks what is adsorbed. Each fragment is alone in its cell on a clean face, where a film that grows is crowded and rough. Energies are electronic, with no zero-point energy unless they say so. The slab is Al60Cu55, with its lowest 80 atoms held, in a cell of 1.23 nm² by 27.5 Å, with a dipole correction. Its k-mesh is 2×2 shifted for structures and 3×3 shifted for energies, which are extrapolated from a Gaussian smearing of 0.2 eV. Each energy had a search for lower electronic states. rev-vdW-DF2's also tested for a magnet, and the other methods have spin only where it found one. Wavenumbers are with the slab held still, so by the reduced mass the stretch of a bond to one of its atoms is too low, by up to about half where that atom is much the lighter. Reactants and products are each at their lowest found, and apart, from runs that aren't among those timed here. Atoms count as bonded within 1.22 times the sum of their covalent radii plus 0.1 Å, and hollows of different stacking aren't told apart.", "search": "The learned potential PET-MAD began 18 scans and 40 guesses with the bonds half made, and refined the lowest, which it also tried at 24 other places. Another learned potential climbed from 32 copies of the lowest tops. DFT tried 4 of the lowest paths, and a lower one may exist. Moves between sites and conformers are taken to be faster than the step. One calculator jumped between all these structures, which is the likely cause of any warning on its trajectory's energy.", "known_errors": ["Against 15 barriers of small molecules on Ru, Rh, Ir and NiAl, derived from measurements (three are those of functionals that match molecular beams, one of them RPBE), the mean absolute error was 0.41 eV (46% of the mean size) in rev-vdW-DF2, 0.50 (55%) in r²SCAN+rVV10, 0.35 (39%) in optB88-vdW and 0.16 (18%) in RPBE. On average rev-vdW-DF2 put the 7 from the gas 0.56 eV (77%) too low, the 5 splittings on the surface 0.29 eV (31%) too low and the 3 recombinations 0.28 eV (22%) too high. In rev-vdW-DF2, 29 differences between them of over 0.2 eV (0.87 on average) were 58% off, and 86% had the right sign. So rev-vdW-DF2 missed our pass mark (0.2 eV and 25%, with differences under 50% off and 85% right in sign). RPBE met it. Trends between faces are barely tested. No measured case had a halogen, a precursor or a large ligand, or was on Mo or a silicide.", "A random 162 steps were searched again on PET-MAD alone, about three times as hard and from another seed. In rev-vdW-DF2 its top was over 0.1 eV lower (about 14% of a typical barrier) in 24, and that much higher in 11. Only 10 of the lower ones were converged saddles that lead to the products, and those were at most 0.5 eV lower.", "As a test of the program alone, VASP made r²SCAN+rVV10 single points on the same structures for 1099 steps of smaller fragments without spin. Its barriers differed from our DFT code's by a mean 0.004 eV (0.6% of their mean size), and by at most 0.03."], "outcome": "The top is a saddle that was converged on DFT's forces, with a negative curvature along its mode. DFT relaxations from its two sides gave the structures before and after it. Those could stop at 0.05 eV/Å, so either may be a shelf and no true minimum.", "top_above_the_reactants_eV": {"rev-vdW-DF2": 1.09, "r²SCAN+rVV10": 1.07, "optB88-vdW": 1.14, "RPBE": 1.09, "range": "0.07 eV, 6% of their mean size (0.07 eV without RPBE)"}, "reaction_energy_eV": {"rev-vdW-DF2": -0.22, "r²SCAN+rVV10": -0.41, "optB88-vdW": -0.22, "RPBE": -0.24, "range": "0.19 eV, 70% of their mean size (0.19 eV without RPBE)", "signs": "agree"}, "rates": {"about": "By transition-state theory, at kT/h over the highest in free energy of the top and the two sides, with no tunnelling, diffusion or count of equivalent paths. Where two fragments meet, a constant is per site, and is to be multiplied by both coverages. The adsorbate's atoms vibrate harmonically on a rigid slab, with imaginary modes and those under 50 cm⁻¹ raised to that, which understates the entropy of what is loosely bound.", "°C": [200, 300, 400], "forward": {"rev-vdW-DF2_zero_point_change_to_the_top_eV": -0.07, "rev-vdW-DF2_prefactor_over_the_top_at_300_°C_per_s": "4.6e+12", "log10_rate_constant_per_s": {"rev-vdW-DF2": [1.7, 3.7, 5.0], "r²SCAN+rVV10": [1.9, 3.8, 5.2], "optB88-vdW": [1.2, 3.2, 4.6], "RPBE": [1.7, 3.6, 5.0], "range": [0.7, 0.6, 0.6], "range_without_RPBE": [0.7, 0.6, 0.6]}}, "backward": {"rev-vdW-DF2_zero_point_change_to_the_top_eV": 0.01, "rev-vdW-DF2_prefactor_over_the_top_at_300_°C_per_s": "3.9e+12", "log10_rate_constant_per_s": {"rev-vdW-DF2": [-1.5, 1.0, 2.7], "r²SCAN+rVV10": [-3.3, -0.6, 1.4], "optB88-vdW": [-2.0, 0.5, 2.3], "RPBE": [-1.7, 0.8, 2.6], "range": [1.8, 1.6, 1.3], "range_without_RPBE": [1.8, 1.6, 1.3]}}}, "in_rev-vdW-DF2": {"apart": {"CHCHCHCHCHCCHCH*": "C to 1 Al and 1 Cu; C to 2 Al; C to 1 Al (×2)", "CHCHCH*": "C to 2 Al; C to 1 Al and 1 Cu", "CHCHCCHCH*": "C to 2 Al; C to 1 Al and 1 Cu (×2)"}, "along_the_path": {"before": {"eV_against_the_top_on_the_structures_mesh": -0.54, "parting_C8–C10_Å": 1.48, "bonded": "C to 1 Al; C to 2 Al (×2); C to 1 Cu (×2)"}, "top": {"eV_against_the_top_on_the_structures_mesh": 0.0, "parting_C8–C10_Å": 1.96, "bonded": "C to 1 Al; C to 2 Al (×2); C to 1 Al and 1 Cu (×2)"}, "after": {"eV_against_the_top_on_the_structures_mesh": -0.69, "parting_C8–C10_Å": 3.01, "bonded": "C to 1 Al; C to 2 Al (×2); C to 1 Al and 1 Cu (×2)"}}, "at_the_top": {"bonds_to_the_slab_Å": {"C1–Al(s)": [1.98], "C5–Al(s)": [2.03, 2.25], "C8–Cu(s)": [2.04], "C8–Al(s)": [2.31], "C10–Cu(s)": [2.05], "C10–Al(s)": [2.23], "C14–Al(s)": [2.03, 2.17]}, "own_bonds_Å": {"C1–C3": 1.36, "C3–C5": 1.47, "C5–C6": 1.42, "C6–C8": 1.42, "C10–C12": 1.42, "C12–C14": 1.42}, "bader_charge_e": -3.8, "bader_charges_e": {"C1": -0.71, "C3": -0.06, "C5": -0.96, "C6": -0.06, "C8": -0.49, "C10": -0.54, "C12": -0.04, "C14": -1.08}, "work_function_eV": {"clean": 4.09, "with_it": 3.92}, "d_band_centre_of_the_bonded_atoms_when_clean_eV": -3.45, "largest_move_of_a_slab_atom_Å": 0.82, "wavenumbers_cm-1": "418i 103 155 174 192 260 279 337 351 365 378 403 432 450 487 545 635 665 693 737 800 827 899 935 940 995 1006 1080 1092 1166 1180 1207 1218 1245 1305 1362 1385 1468 2928 2946 2952 2977 2985 3010 3014", "structure_Å": "C1 0.00 0.00 2.10; H2 -0.72 -0.24 2.90; C3 1.31 -0.01 2.48; H4 1.54 -0.28 3.53; C5 2.48 0.33 1.66; C6 3.77 0.29 2.24; H7 3.90 -0.25 3.19; C8 4.93 0.95 1.74; H9 5.80 0.95 2.40; C10 4.63 2.88 1.71; H11 3.71 2.89 2.31; C12 5.72 3.62 2.23; H13 5.52 4.21 3.14; C14 7.02 3.65 1.66; H15 7.80 4.02 2.36; Al(s) -0.79 0.13 0.28; Al(s) 2.27 1.51 0.02; Al(s) 2.68 -1.44 0.29; Al(s) 5.92 -0.25 0.03; Cu(s) 4.85 1.90 -0.07; Al(s) 3.82 4.09 0.02; Al(s) 7.03 5.30 0.25; Al(s) 7.47 2.32 0.19"}}, "notes_on_the_results": {"doubts": ["The top moves an atom of the slab by 0.82 Å, so it doesn't simply lie on the face as that was cut."]}, "run_times": ["a search for a fragment's poses with the learned potential PET-MAD (130 atoms): 1,328 s on 16 vCPUs (AMD EPYC).", "a search for a step's saddles with the learned potential PET-MAD (130 atoms): 1,956 s on 16 vCPUs (AMD EPYC).", "rev-vdW-DF2 search for a saddle and its ends in our DFT code, with the learned potential PET-MAD choosing the steps, 2 runs (130 atoms): 404 to 2,735 s each on 16 vCPUs (AMD EPYC, Intel Xeon).", "rev-vdW-DF2 relaxation of a slab in our DFT code (115 atoms): 109 s on 16 vCPUs (Intel Xeon).", "rev-vdW-DF2 single point on a slab in our DFT code, with a search for lower electronic states, 3 runs (115 to 130 atoms): 61 to 696 s each on 16 vCPUs (AMD EPYC, Intel Xeon).", "r²SCAN+rVV10 single point on a slab in our DFT code, with a search for lower electronic states, 2 runs (115 to 130 atoms): 171 to 223 s each on 16 vCPUs (AMD EPYC).", "optB88-vdW single point on a slab in our DFT code, with a search for lower electronic states, 2 runs (115 to 130 atoms): 191 to 266 s each on 16 vCPUs (Intel Xeon).", "RPBE single point on a slab in our DFT code, with a search for lower electronic states, 2 runs (115 to 130 atoms): 43 to 61 s each on 16 vCPUs (AMD EPYC, Intel Xeon).", "searches for saddles and their ends with a learned potential, and not DFT (130 atoms): 33 s on one shared H100.", "rev-vdW-DF2 force constants of an adsorbate by finite differences in our DFT code, 3 runs (130 atoms): 711 to 2,305 s each on 16 vCPUs (AMD EPYC, Intel Xeon)."]}